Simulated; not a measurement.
{"formula": "RbHgIrF6", "space_group": "P312", "property": "effective masses", "method": {"name": "r²SCAN without spin–orbit coupling or phonons, as the bare bands' conductivity masses, averaged over each edge's carriers at 300 K", "program": "The DFT code and BoltzTraP2 26.3.1", "known_error": "We have no test on bands as narrow as its holes', whose masses depend strongly on the functional, and whose real carriers often hop as small polarons, while in our tests the electrons' masses of 12 semiconductors were 8% off HSE06's."}, "notes": ["A carrier's mass is the harmonic mean over directions.", "The distance to the next band is the least at one k-point, among the states within 0.1 eV of the edge.", "Spin–orbit coupling on its heavy atoms can change the masses markedly.", "Values are capped at 50 mₑ. A heavier mass is only rough, and the interpolation's noise can make it far too light.", "The remaining notes are on the crystal's structure and ground state.", "In our tests on compounds of Rh, Ir, Pd, Pt or Au with oxygen or a halogen, the gap in r²SCAN was typically 30 to 50% narrower than HSE06's, which may itself be too wide.", "With spin–orbit coupling a gap in r²SCAN is usually too narrow, so it needn't be nearer the real one than the gap without."], "structure": {"cell": {"a": 5.971, "c": 5.59}, "sites": [["Rb", "1a", 0, 0, 0], ["Hg", "1d", "1/3", "2/3", 0.5], ["Ir", "1f", "2/3", "1/3", 0.5], ["F", "6l", 0.386, 0.0447, 0.6865]], "relaxed_in": "r²SCAN", "starting_structure": "a calculated one from the Alexandria database"}, "values": {"electron_mass_mₑ": 1.2, "electron_masses_by_direction_mₑ": {"in the ab plane": 1.1, "along c": 1.4}, "electron_density_of_states_mass_mₑ": 1.2, "effective_density_of_conduction_states_at_300_K_per_cm3": 3.2e+19, "conduction_bottom_at": "Γ", "distance_to_the_next_conduction_band_eV": 2.19, "hole_mass_mₑ": 40, "hole_masses_by_direction_mₑ": {"in the ab plane": 28, "along c": "over 50"}, "hole_density_of_states_mass_mₑ": 36, "effective_density_of_valence_states_at_300_K_per_cm3": 5.5e+21, "valence_top_at": "L", "distance_to_the_next_valence_band_eV": 0.0}, "ground_state": {"method": "r²SCAN", "program": "dft", "energy_above_hull_meV_per_atom": 52, "magnetic_order": "none"}, "notes_on_the_results": {"notes": ["Holes, whose edge lies at L: 28.4 mₑ in the ab plane and 220 along c, with a harmonic mean of 40.0. Their density-of-states mass, with all bands and valleys, is 36.4 mₑ. At the edge's own wavevector, the next band lies 0.07 eV lower. Among the states within 0.1 eV of the edge, that vertical distance falls to zero."]}, "run_times": {"this_property": ["r²SCAN single point with band energies, 3 runs (9 atoms, 4×4×4 k-mesh): from 9 s (bands at 3 k-points) to 21 s (bands at 69 k-points) on 4 vCPUs (Intel Xeon), summing to 46 s.", "r²SCAN single point with band energies, 2 runs (9 atoms, 4×4×4 k-mesh, bands at 320 k-points): 13 to 17 s each on 16 vCPUs.", "BoltzTraP2, band interpolation and Boltzmann transport (9 atoms, 4 bands, 84 irreducible k-points): 5 s on 4 vCPUs (AMD EPYC).", "Together these used 11 vCPU-minutes."]}}